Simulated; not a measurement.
{"formula": "Hg2As3Br", "space_group": "C2/c", "property": "point defect", "of": {"defect": "Br vacancy"}, "method": {"name": "r²SCAN+rVV10 supercell at one k-point, searched from several starting structures in PBEsol, corrected for its size, and set against HSE06's band edges", "program": "VASP 6.6.1, with our DFT code for the band edges and the permittivity, and pydefect 0.10.1 for the correction", "known_error": "Seven anion vacancies' levels were 0.6 eV from measured ones on average; formation energies were 0.5 eV off for Schottky and Frenkel pairs, nearly all in halides, and a like calculation of neutral oxygen vacancies was 0.8 eV off."}, "notes": ["Charges from +3 to −1 were calculated, in a supercell of 48 atoms whose images lie 10.6 Å apart. There, at one mean-value k-point, away from Γ, VASP relaxed ten defect structures with PBEsol, and then, with r²SCAN+rVV10, the best at each charge that the defect held. A relaxation stops, often at its first step in the second functional, once it is predicted to gain under 4 meV more in the first or 8 meV in the second, and that gain is counted. One that runs out of steps may have up to 50 meV left. The size correction (after Kumagai and Oba) uses a static permittivity of 18 to 21 by axis.", "The remaining notes are on the crystal's structure and ground state.", "Without spin–orbit coupling, a narrow gap in r²SCAN+rVV10 of a compound of Sb, Te, Hg or Tl can be too wide as well as too narrow."], "caution": "The crystal's structure or ground state is in some doubt; see the notes after the results.", "values": {"host_band_gap_eV": 1.46, "stable_charges": [1, 0], "transition_levels": [{"charges": "+1/0", "above_valence_band_eV": 1.45, "below_conduction_band_eV": 0.01, "kind": "shallow donor"}], "formation_energy_with_fermi_level_at_valence_band_top_eV": {"+1": -0.37, "0": 1.08}, "formation_energy_with_fermi_level_in_mid_gap_eV": 0.36, "growth_for_these_energies": {"favours_the_defect": "most", "chemical_potentials_from_elements_at_0_K_eV": {"Br": -1.25}, "in_equilibrium_with": ["elemental As", "elemental Hg"]}, "opposite_growth": {"chemical_potentials_from_elements_at_0_K_eV": {"Br": -1.08}, "in_equilibrium_with": ["Br₂ gas at 1000 K and 1 bar"], "adds_to_formation_energy_eV": 0.17}}, "structure": {"cell": {"a": 8.121, "b": 9.32, "c": 8.171, "beta": 99.25}, "sites": [["Hg", "8f", 0.2213, 0.1321, 0.1538], ["As", "4e", 0, 0.295, 0.25], ["As", "8f", 0.1292, 0.4387, 0.4855], ["Br", "4e", 0, 0.8653, 0.25]], "relaxed_in": "r²SCAN+rVV10", "starting_structure": "a calculated one from the Materials Project"}, "ground_state": {"method": "r²SCAN+rVV10", "program": "our DFT code", "energy_above_hull_meV_per_atom": 0, "magnetic_order": "none"}, "notes_on_the_results": {"notes": ["Aligned by the mean electrostatic potential, HSE06's valence-band top lies 0.14 eV below r²SCAN+rVV10's, and its conduction-band bottom 0.16 eV above r²SCAN+rVV10's, whose gap is 1.16 eV with the supercell's settings. These values leave out spin–orbit coupling, which hardly changes the ground state's gap. Unless it is said below, a deep level stays put while those edges move, so its depth changes by that edge's shift.", "The level (+1/0) is shallow: no deeper state of its electron was found by a search that began in PBEsol, and a hydrogen-like model with a calculated band mass of 0.38 free-electron masses binds it by roughly 0.014 eV.", "At a charge of +1, its 6 nearest Hg (at first 3.15 to 3.49 Å away) move about 0.1 Å outwards, and its 2 nearest As (at first 3.81 Å away) move about 0.05 Å inwards.", "Br₂ is taken as no richer than at 1000 K and 1 bar, and all else is at 0 K. With the Fermi level less than 0.37 eV above the valence-band top its energy is below zero, so it would form until it had pushed the Fermi level back.", "The remaining notes are on the crystal's structure and ground state.", "Learned potentials relaxed some other structures of this formula and put them higher, and DFT didn't calculate them, so one may still be lower."]}, "run_times": {"this_property": ["Our DFT code, r²SCAN single point, 2 runs (12 atoms): 11 s (32 k-points) and 27 s (147 k-points) on 4 vCPUs (AMD EPYC).", "Our DFT code, r²SCAN single point with band energies, 3 runs (12 atoms, 32 k-points): from 8 s (bands at 55 k-points) to 11 s (bands at 72 k-points) on 16 vCPUs (AMD EPYC), summing to 28 s.", "Our DFT code, HSE06 single point with band energies (12 atoms, 63 k-points, bands at 8 k-points): 3.6 min on 16 vCPUs (AMD EPYC).", "Our DFT code, r²SCAN single point with band energies (12 atoms, 75 k-points, bands at 4 k-points): 18 s on 4 vCPUs (Intel Xeon).", "Our DFT code, r²SCAN DFPT Γ-point phonons, permittivity and Born charges with their ground state (12 atoms, 75 k-points, further k-points of its own for the field's response): 3.1 min on 16 vCPUs (Intel Xeon).", "pydefect, finite-size charge corrections, 9 runs: 2 to 3 s each on 4 vCPUs (AMD EPYC), summing to 26 s.", "Its runs, timed or not, include those on the perfect crystal, and any on an element, but not those behind its hull of competing phases."]}}